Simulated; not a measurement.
{"formula": "BiCdInCl6", "space_group": "P-31c", "property": "orbital make-up of the electronic states", "method": {"name": "r²SCAN+rVV10, with Löwdin's projections of the states", "program": "our DFT code", "known_error": "In our tests on 61 crystals, our DFT code and VASP agreed within 0.05 eV on a centre and 1 point on a share nine times in ten, but another choice of orbitals often changes a share by 10 to 60% of itself, and typically moves a centre by 0.1 eV, or by 0.3 for an early metal's d and 0.7 for a metal's p."}, "notes": ["Our DFT code projects the states on free atoms' orbitals, made orthogonal by Löwdin's method, and our own script averages over energy, so counts and shares are approximate.", "A shell's centre is the mean energy of the middle 80% of its filled states, over all its element's atoms, and its marks are the means around their 10% and 90% points. Its count includes its share of the bonds, so a formally empty shell has one too.", "In our tests against measurement (in arXiv:1505.05245 and arXiv:2007.11150), r²SCAN put the d states of Zn and Cd 1.6 to 3.2 eV too high.", "Energies are from the valence-band top, and states are counted down to −17 eV. A shell may have gaps between its marks, so its centre is a mean and needn't be a level. Weight in a distant band can pull a mark far out, and the centre too.", "The shares of the highest filled and the lowest empty state are means over any states that are degenerate with them. Those within 0.3 eV can differ, since a flatter band nearby can outweigh that state.", "The rest of the states lies in shells that aren't named, such as most elements' outer s, or in no orbital, as between the atoms. Most metals' empty p shells aren't projected on, so their neighbours' counts and shares take in part of that weight.", "These states are calculated without spin–orbit coupling, which would split Bi 6p and In 5p.", "The remaining notes are on the crystal's structure and ground state.", "Without spin–orbit coupling, the gap in r²SCAN+rVV10 of a compound of Pb, Bi or Po can be far wider than the real one, as it is in PbTe and Bi₂Te₃.", "With spin–orbit coupling a gap in r²SCAN+rVV10 is usually too narrow, so it needn't be nearer the real one than the gap without."], "values": {"filled_shells": {"Bi 6s": {"electrons_per_atom": 2.0, "centre_eV": -9.89, "lower_mark_eV": -13.8, "upper_mark_eV": -2.5}, "Bi 6p": {"electrons_per_atom": 1.8, "centre_eV": null, "lower_mark_eV": null, "upper_mark_eV": -3.4}, "Cd 4d": {"electrons_per_atom": 10.0, "centre_eV": -7.91, "lower_mark_eV": -8.0, "upper_mark_eV": -7.5}, "In 5s": {"electrons_per_atom": 2.0, "centre_eV": -1.8, "lower_mark_eV": -4.8, "upper_mark_eV": -0.2}, "In 5p": {"electrons_per_atom": 0.7, "centre_eV": null, "lower_mark_eV": null, "upper_mark_eV": -2.3}, "Cl 3p": {"electrons_per_atom": 5.5, "centre_eV": -2.85, "lower_mark_eV": -4.6, "upper_mark_eV": -1.8}}, "shares_within_0.3_eV_of_the_valence_band_top_percent": {"In 5s": 52, "Cl 3p": 41, "Bi 6s": 1, "Bi 6p": 1, "the rest": 3}, "shares_within_0.3_eV_of_the_conduction_band_bottom_percent": {"Bi 6p": 50, "In 5p": 19, "Cl 3p": 17, "the rest": 14}, "shares_of_the_highest_filled_state_percent": {"In 5s": 55, "Cl 3p": 43, "Cd 4d": 1, "the rest": 1}, "shares_of_the_lowest_empty_state_percent": {"Bi 6p": 54, "In 5p": 19, "Cl 3p": 14, "the rest": 13}}, "structure": {"cell": {"a": 6.943, "c": 13.209}, "sites": [["Bi", "2c", "1/3", "2/3", 0.25], ["Cd", "2d", "2/3", "1/3", 0.25], ["In", "2b", 0, 0, 0], ["Cl", "12i", 0.0096, 0.3757, 0.6337]], "relaxed_in": "r²SCAN+rVV10", "starting_structure": "a calculated one from the Alexandria database"}, "ground_state": {"method": "r²SCAN+rVV10", "program": "our DFT code", "energy_above_hull_meV_per_atom": 82, "magnetic_order": "none"}, "notes_on_the_results": {"notes": ["Part of Bi 6p lies far down, among the s bands, which pull its lower mark down to −15.2 eV, and can pull its centre too, which comes out at −5.63 eV, so neither is given as a value.", "Part of In 5p lies far down, among the s bands, which pull its lower mark down to −15.4 eV, and can pull its centre too, which comes out at −5.88 eV, so neither is given as a value."]}, "run_times": {"this_property": ["Our DFT code, r²SCAN+rVV10 single point with density of states (18 atoms, 48 k-points, 405-point k-mesh for the density of states): 39 s on 16 vCPUs (Intel Xeon)."]}}